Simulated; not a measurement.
{"formula": "FrNiBr3", "space_group": "P6_3/mmc", "property": "orbital make-up of the electronic states", "method": {"name": "r²SCAN+U+rVV10 (U = 2.4 eV on Ni), with Löwdin's projections of the states", "program": "our DFT code", "known_error": "In our tests on eleven compounds of Cr to Ni, VASP's U, which acts on other orbitals than our DFT code's, gave the d states 1 to 9 points more of the valence edge, in one made the lowest empty state another band's, and moved the d states' centre up by up to 0.4 eV and the anion's p down by up to 0.6 in the five where those were compared, while another choice of orbitals often changes a share by 10 to 60% of itself."}, "notes": ["Our DFT code projects the states on free atoms' orbitals, made orthogonal by Löwdin's method, and our own script averages over energy, so counts and shares are approximate.", "A shell's centre is the mean energy of the middle 80% of its filled states, over all its element's atoms, and its marks are the means around their 10% and 90% points. Its count includes its share of the bonds, so a formally empty shell has one too.", "Energies are from the valence-band top, and states are counted down to −12 eV, or −17 for Br 4p. A shell may have gaps between its marks, so its centre is a mean and needn't be a level. Weight in a distant band can pull a mark far out, and the centre too.", "The U lowers the filled states of the shell that it acts on and raises the empty ones, so these figures depend on its size.", "The shares of the highest filled and the lowest empty state are means over any states that are degenerate with them. Those within 0.3 eV can differ, since a flatter band nearby can outweigh that state.", "The rest of the states lies in shells that aren't named, such as most elements' outer s, or in no orbital, as between the atoms. Most metals' empty p shells aren't projected on, so their neighbours' counts and shares take in part of that weight.", "These states are calculated without spin–orbit coupling, which would split Br 4p.", "The remaining notes are on the crystal's structure and ground state.", "Nearly all the compounds of Fr from which the hull is built are copies of like elements' compounds, so a missing competing phase is likelier than usual.", "In our tests on five chlorides and bromides, the gap in r²SCAN with a U was up to 1.5 eV too narrow.", "With spin–orbit coupling a gap in r²SCAN+U+rVV10 is usually too narrow, so it needn't be nearer the real one than the gap without.", "r²SCAN+U+rVV10 can choose the wrong magnetic order, or give one to a crystal that really has none."], "structure": {"cell": {"a": 7.554, "c": 6.245}, "sites": [["Fr", "2c", "1/3", "2/3", 0.25], ["Ni", "2a", 0, 0, 0], ["Br", "6h", 0.8442, 0.6884, 0.25]], "relaxed_in": "r²SCAN+U+rVV10 (U = 2.4 eV on Ni)", "starting_structure": "a guess, made by putting other elements into another crystal's structure, with its cell estimated from like compounds, by learned potentials and a fit to DFT's volumes"}, "values": {"filled_shells": {"Ni 3d": {"electrons_per_atom": 8.3, "centre_eV": -3.26, "lower_mark_eV": -4.9, "upper_mark_eV": -1.4}, "Br 4p": {"electrons_per_atom": 5.6, "centre_eV": -1.47, "lower_mark_eV": -3.7, "upper_mark_eV": -0.3}}, "shares_within_0.3_eV_of_the_valence_band_top_percent": {"Br 4p": 91, "Ni 3d": 8, "the rest": 1}, "shares_within_0.3_eV_of_the_conduction_band_bottom_percent": {"Ni 3d": 79, "Br 4p": 18, "the rest": 3}, "shares_of_the_highest_filled_state_percent": {"Br 4p": 90, "Ni 3d": 9, "the rest": 1}, "shares_of_the_lowest_empty_state_percent": {"Ni 3d": 80, "Br 4p": 15, "the rest": 5}}, "ground_state": {"method": "r²SCAN+U+rVV10", "program": "our DFT code", "energy_above_hull_meV_per_atom": 0, "magnetic_order": "antiferromagnetic"}, "run_times": {"this_property": ["Our DFT code, r²SCAN+U+rVV10 single point with density of states (20 atoms, 48 k-points, 360-point k-mesh for the density of states, spin-polarised): 80 s on 16 vCPUs (Intel Xeon)."]}}